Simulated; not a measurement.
{"formula": "KGe2Cl6", "space_group": "C2/m", "property": "Bader charges", "method": {"name": "r²SCAN+rVV10, with Bader's analysis of the density", "program": "our DFT code", "known_error": "In our tests on over 100 crystals, our DFT code's and VASP's mean charges of an element differed by 0.01 e in the median, and by about 0.3 e at most, in perchlorates, where our DFT code's match a calculation with all the electrons."}, "notes": ["Sites are numbered by element in the order of the structure's list, and are given only where an element's atoms differ by 0.05 e or more.", "A Bader charge is not an oxidation state: in a salt it's usually smaller, and in an alloy it also counts how the atoms share the space.", "Our own script averages the atoms' charges, and gives any maximum of the density on a bond between two like atoms of a non-metal or metalloid to those atoms.", "Electrons between the atoms, as in an electride, count as an atom's unless the density has a maximum there."], "caution": "The crystal's structure or ground state is in some doubt; see the notes after the results.", "structure": {"cell": {"a": 12.273, "b": 4.841, "c": 9.749, "beta": 117.99}, "sites": [["K", "2a", 0, 0, 0], ["Ge", "4i", 0.1888, 0, 0.6707], ["Cl", "4i", 0.0128, 0, 0.6898], ["Cl", "4i", 0.2976, 0, 0.3739], ["Cl", "4i", 0.324, 0, 0.9302]], "relaxed_in": "r²SCAN+rVV10", "starting_structure": "a calculated one from the Alexandria database"}, "values": {"mean_charges_e": {"K": 0.87, "Ge": 1.31, "Cl": -0.58}, "charges_of_unlike_sites_e": {"Cl1": -0.59, "Cl2": -0.53, "Cl3": -0.62}, "mean_basin_volumes_Å3": {"K": 21.0, "Ge": 16.8, "Cl": 32.6}}, "ground_state": {"method": "r²SCAN+rVV10", "program": "our DFT code", "energy_above_hull_meV_per_atom": 98, "magnetic_order": "none"}, "notes_on_the_results": {"notes": ["The basins leave out 2% of the cell, where the density is under 0.001 electrons per bohr³.", "The remaining notes are on the crystal's structure and ground state.", "In our runs, under 1% of the halogen-rich crystals that began from a measured structure were metals without moments. So the real crystal may distort, split its valences or take moments, and have a gap, though HSE06 seldom opened one in such a metal's own structure."]}, "run_times": {"this_property": ["Our DFT code, r²SCAN+rVV10 single point with Bader charges (9 atoms, 384 k-points): 8 s on 16 vCPUs (AMD EPYC)."]}}